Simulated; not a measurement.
{"formula": "Th5Sc3", "space_group": "P4/mmm", "property": "orbital make-up of the electronic states", "method": {"name": "r²SCAN, with Löwdin's projections of the states", "program": "our DFT code", "known_error": "In our tests on 61 crystals, our DFT code and VASP agreed within 0.05 eV on a centre and 1 point on a share nine times in ten, but another choice of orbitals often changes a share by 10 to 60% of itself, and typically moves a centre by 0.1 eV, or by 0.3 for an early metal's d and 0.7 for a metal's p."}, "notes": ["Our DFT code projects the states on free atoms' orbitals, made orthogonal by Löwdin's method, and our own script averages over energy, so counts and shares are approximate.", "A shell's centre is the mean energy of the middle 80% of its filled states, over all its element's atoms, and its marks are the means around their 10% and 90% points. Its count includes its share of the bonds, so a formally empty shell has one too.", "Energies are from the Fermi level, and states are counted down to −12 eV, or −17 for Th 6d and Sc 3d. A shell may have gaps between its marks, so its centre is a mean and needn't be a level. Weight in a distant band can pull a mark far out, and the centre too.", "Densities of states are of both spins, and are converged to about 5%, except beside narrow peaks and in dips. Those at the Fermi level are averaged over about 0.1 eV, so beside a steep edge they take in its tail.", "The rest of the states lies in shells that aren't named, such as most elements' outer s, or in no orbital, as between the atoms. Most metals' empty p shells aren't projected on, so their neighbours' counts and shares take in part of that weight.", "The d shells of Th and Sc are wide enough to take in part of the neighbours' states, so their weight in the filled states and at the Fermi level can be too high.", "The f shell of Th is empty in the free atom, so its count is mixed in from other states, and its weight in the filled states and at the Fermi level depends much on the projection.", "These states are calculated without spin–orbit coupling, which would split Th 5f and Th 6d."], "structure": {"cell": {"a": 3.492, "c": 19.445}, "sites": [["Th", "1a", 0, 0, 0], ["Th", "2g", 0, 0, 0.2442], ["Th", "2h", 0.5, 0.5, 0.3761], ["Sc", "1b", 0, 0, 0.5], ["Sc", "2h", 0.5, 0.5, 0.1202]], "relaxed_in": "r²SCAN", "starting_structure": "a calculated one from the Alexandria database"}, "values": {"filled_shells": {"Th 6d": {"electrons_per_atom": 3.1, "centre_eV": -1.48, "lower_mark_eV": -2.7, "upper_mark_eV": -0.3}, "Th 5f": {"electrons_per_atom": 0.4, "centre_eV": -0.75, "lower_mark_eV": -1.9, "upper_mark_eV": -0.1}, "Sc 3d": {"electrons_per_atom": 1.6, "centre_eV": -0.95, "lower_mark_eV": -2.2, "upper_mark_eV": -0.2}}, "states_at_the_fermi_level_per_eV_per_atom": 1.28, "mean_states_per_eV_per_atom_in_ranges_from_the_fermi_level": {"−1.5 to 0 eV": 1.25, "−0.3 to 0 eV": 1.28, "0 to 0.3 eV": 1.5, "0 to 1.5 eV": 1.65}, "shares_at_the_fermi_level_percent": {"Th 6d": 46, "Sc 3d": 28, "Th 5f": 17, "the rest": 9}, "states_at_the_fermi_level_per_eV_per_atom_of_its_element": {"Th 6d": 0.94, "Th 5f": 0.35, "Sc 3d": 0.96}}, "ground_state": {"method": "r²SCAN", "program": "our DFT code", "energy_above_hull_meV_per_atom": 50, "magnetic_order": "none"}, "notes_on_the_results": {"notes": ["Within 1.5 eV of the Fermi level the density of states, per eV and atom and averaged over about 0.1 eV, is highest (3.01) at the upper end of that range. Within 1.5 eV of the Fermi level it is lowest (0.82) at −0.95 eV."]}, "run_times": {"this_property": ["Our DFT code, r²SCAN single point with density of states (8 atoms, 300 k-points, 1,444-point k-mesh for the density of states): 10 s on 16 vCPUs (AMD EPYC)."]}}